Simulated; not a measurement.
{"formula": "La2PdPt", "space_group": "P2_1/m", "property": "electric field gradients and quadrupole couplings", "method": {"name": "r²SCAN", "program": "our DFT code", "known_error": "These runs use's own PAW data, which differ from the ground state's."}, "notes": ["The gradients are for atoms at rest. Vzz is the tensor's principal value of largest size. A coupling is the size of eQVzz/h, for the isotope's tabulated quadrupole moment Q (Stone, IAEA, INDC(NDS)-0833, 2021). A site's number counts its element's sites in the structure's order.", "Spin–orbit coupling is left out, which can move the gradients at and beside Pt. In our tests it moved some heavy elements' by next to nothing, and Bi's in Bi₂Se₃ by over half.", "We haven't compared a gradient at Pt with measurement, so the known error doesn't cover it."], "caution": "Some of these results are doubtful; see the notes after them.", "structure": {"cell": {"a": 5.925, "b": 4.582, "c": 7.971, "beta": 109.86}, "sites": [["La", "2e", 0.2284, 0.25, 0.4348], ["La", "2e", 0.2332, 0.25, 0.9304], ["Pd", "2e", 0.6799, 0.25, 0.7948], ["Pt", "2e", 0.6794, 0.25, 0.2948]], "relaxed_in": "r²SCAN", "starting_structure": "a calculated one from the Alexandria database"}, "values": {"sites": {"La1": {"Vzz_1e21_V_per_m2": 1.62, "asymmetry": 0.84, "isotope": "139La", "quadrupole_coupling_size_MHz": 8.05, "highest_NQR_line_MHz": 1.6}, "La2": {"Vzz_1e21_V_per_m2": 3.85, "asymmetry": 0.28, "isotope": "139La", "quadrupole_coupling_size_MHz": 19.2, "highest_NQR_line_MHz": 4.08}, "Pd": {"Vzz_1e21_V_per_m2": 5.39, "asymmetry": 0.53, "isotope": "105Pd", "quadrupole_coupling_size_MHz": 85.9, "highest_NQR_line_MHz": 24.6}, "Pt": {"Vzz_1e21_V_per_m2": 13.0, "asymmetry": 0.35, "Vzz_axis": "along c"}}}, "ground_state": {"method": "r²SCAN", "program": "our DFT code", "energy_above_hull_meV_per_atom": 0, "magnetic_order": "none"}, "notes_on_the_results": {"notes": ["By Löwdin's projections in our DFT code, Pt's d orbitals hold 9.00 electrons, and dxy + dx²−y² − (dxz + dyz)/2 − dz² is −0.02, with z along the axis of Vzz. These counts move charge from anions to cations, so they compare only between sites with like neighbours, and to about 0.03 electron. A positive imbalance makes Vzz more positive, but uneven p orbitals, which aren't counted, often outweigh it.", "The gradient at Pd and Pt is what is left of large parts that cancel. In our repeats of gradients over 0.3 × 10²¹ V/m² that passed our other checks, our DFT code's and VASP's sizes differed by over a quarter at 3 of 36 sites of Pd.", "At La1, La2 and Pd, a coarser mesh of k-points may change the gradient by up to a quarter, or by 0.04 × 10²¹ V/m² where it is small.", "Where the asymmetry is near 1, Vzz's sign and axis say little.", "The remaining notes are on the crystal's structure and ground state.", "Only estimates put some other structures of this formula higher, so one may still be lower. They rest partly on a stored DFT result in our DFT code's r²SCAN+rVV10, shifted by a fit to the scale of our DFT code's r²SCAN, and partly on a structure that a learned potential relaxed, and DFT didn't."]}, "run_times": {"this_property": ["Our DFT code, r²SCAN single point with electric field gradients (8 atoms, 1,944 k-points): 1.8 min on 16 vCPUs (Intel Xeon).", "Our DFT code, r²SCAN single point with electric field gradients on a coarser k-mesh as a check (8 atoms, 882 k-points): 94 s on 4 vCPUs (Intel Xeon).", "Our DFT code, r²SCAN single point (8 atoms, 490 k-points): 18 s on 16 vCPUs (AMD EPYC).", "Together these used 40 vCPU-minutes."]}}